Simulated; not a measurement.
{"formula": "Pb3Ga3Ge2SbO14", "space_group": "P321", "property": "phonon spectrum", "method": {"name": "harmonic phonons by finite displacements in r²SCAN", "program": "Our DFT code for the forces and phonopy 4.13 for the interpolation, with our own scripts for the force constants and sums", "known_error": "In our tests of r²SCAN, 11 of 136 crystals with a measured structure had an imaginary mode, and in 7 crystals whose lowest mode was at 20i to 73i cm⁻¹, VASP's lay within 9 cm⁻¹ of it."}, "notes": ["The force constants are from frozen waves at 6 distinct wavevectors, on a superlattice that is at least 16 Å across.", "The LO–TO splitting is from Born charges and ε∞ found by perturbation theory in our DFT code with r²SCAN.", "The zone's boundary is listed only where a wave doubles the cell.", "The dispersion's lines are in the reciprocal axes of the conventional cell, and run from Γ up to the wave that doubles the primitive cell. A point with * is interpolated, which is least sure for the lowest branches, and can make a real mode imaginary. At ζ = 0 the longitudinal modes have their shift for that direction.", "A negative frequency is an imaginary one.", "The vibrations are calculated without spin–orbit coupling, which can shift them with such heavy atoms.", "The remaining notes are on the crystal's structure and ground state.", "The gap in r²SCAN is typically 20 to 30% too narrow, by our tests.", "With spin–orbit coupling a gap in r²SCAN is usually too narrow, so it needn't be nearer the real one than the gap without."], "caution": "Some of these results are doubtful; see the notes after them.", "values": {"has_imaginary_modes": true, "most_imaginary_frequency_cm-1": -32, "most_imaginary_at": "M", "highest_frequency_cm-1": 838, "optical_frequencies_at_gamma_cm-1": [12, 12, 33, 59, 59, 68, 81, 81, 86, 93, 102, 102, 128, 128, 144, 144, 144, 150, 154, 154, 170, 184, 210, 214, 214, 221, 228, 228, 244, 244, 275, 275, 295, 295, 309, 309, 318, 319, 352, 352, 442, 442, 458, 458, 484, 484, 484, 492, 510, 536, 541, 541, 636, 636, 659, 700, 700, 735, 746, 746, 764, 776, 797, 797, 823, 838], "frequencies_at_zone_boundary_cm-1": {"M": [-32, 29, 40, 45, 49, 54, 56, 62, 69, 74, 83, 86, 90, 94, 119, 133, 137, 144, 147, 148, 151, 161, 167, 176, 187, 195, 202, 208, 219, 220, 240, 252, 256, 267, 275, 298, 300, 310, 311, 316, 339, 355, 385, 451, 453, 462, 465, 477, 477, 488, 490, 511, 537, 546, 557, 639, 658, 660, 702, 706, 733, 745, 767, 768, 780, 790, 811, 831, 833], "A": [-23, -23, 38, 59, 59, 59, 65, 65, 80, 80, 82, 84, 100, 100, 121, 121, 141, 142, 142, 151, 162, 168, 168, 172, 190, 190, 209, 213, 213, 214, 217, 217, 228, 254, 274, 274, 316, 316, 330, 330, 339, 339, 353, 446, 446, 465, 465, 487, 488, 488, 501, 517, 517, 520, 562, 642, 642, 684, 693, 693, 745, 745, 754, 779, 795, 795, 806, 825, 832], "L": [-23, 12, 45, 52, 60, 61, 67, 71, 75, 81, 88, 97, 98, 106, 118, 128, 143, 144, 148, 153, 161, 165, 168, 170, 181, 186, 192, 204, 217, 225, 230, 237, 244, 253, 253, 273, 315, 320, 323, 329, 335, 336, 354, 447, 448, 463, 466, 470, 477, 492, 503, 517, 526, 533, 554, 645, 648, 662, 695, 700, 745, 753, 764, 776, 787, 795, 803, 827, 828]}, "dispersion_cm-1": {"(ζ, 0, 0)": {"ζ = 0": [0, 0, 0, 12, 33, 41, 59, 61, 68, 81, 87, 93, 97, 102, 105, 128, 128, 144, 144, 150, 151, 154, 166, 170, 184, 210, 214, 221, 224, 228, 241, 244, 246, 275, 277, 295, 298, 309, 318, 319, 335, 352, 380, 442, 450, 458, 459, 484, 484, 488, 492, 510, 536, 541, 563, 636, 659, 667, 700, 701, 735, 746, 764, 773, 776, 797, 809, 823, 838], "ζ = 1/4*": [-27, 23, 28, 35, 39, 48, 59, 61, 74, 77, 84, 87, 93, 98, 110, 127, 128, 144, 149, 150, 153, 154, 165, 180, 188, 196, 209, 212, 220, 228, 242, 247, 253, 272, 275, 297, 299, 309, 313, 317, 338, 353, 383, 445, 453, 459, 462, 477, 485, 487, 491, 511, 537, 543, 561, 637, 658, 664, 701, 703, 734, 745, 765, 771, 778, 794, 810, 826, 836], "ζ = 11/24*": [-32, 29, 39, 44, 49, 54, 56, 62, 69, 75, 82, 86, 90, 94, 119, 132, 139, 144, 146, 149, 151, 160, 167, 176, 186, 195, 202, 208, 218, 221, 240, 252, 256, 268, 275, 298, 300, 310, 311, 316, 339, 355, 385, 450, 453, 462, 465, 476, 479, 488, 490, 511, 537, 546, 557, 639, 658, 660, 702, 706, 733, 745, 767, 768, 780, 790, 811, 830, 833], "ζ = 1/2": [-32, 29, 40, 45, 49, 54, 56, 62, 69, 74, 83, 86, 90, 94, 119, 133, 137, 144, 147, 148, 151, 161, 167, 176, 187, 195, 202, 208, 219, 220, 240, 252, 256, 267, 275, 298, 300, 310, 311, 316, 339, 355, 385, 451, 453, 462, 465, 477, 477, 488, 490, 511, 537, 546, 557, 639, 658, 660, 702, 706, 733, 745, 767, 768, 780, 790, 811, 831, 833]}, "(ζ, ζ, 0)": {"ζ = 0": [0, 0, 0, 12, 33, 41, 59, 61, 68, 81, 87, 93, 97, 102, 105, 128, 128, 144, 144, 150, 151, 154, 166, 170, 184, 210, 214, 221, 224, 228, 241, 244, 246, 275, 277, 295, 298, 309, 318, 319, 335, 352, 380, 442, 450, 458, 459, 484, 484, 488, 492, 510, 536, 541, 563, 636, 659, 667, 700, 701, 735, 746, 764, 773, 776, 797, 809, 823, 838], "ζ = 1/3*": [-17, 11, 11, 53, 53, 53, 69, 70, 70, 79, 79, 80, 90, 109, 109, 129, 139, 139, 145, 152, 152, 159, 169, 169, 190, 190, 213, 214, 214, 215, 244, 244, 254, 271, 271, 299, 299, 309, 312, 319, 345, 345, 388, 451, 451, 464, 470, 474, 474, 489, 489, 511, 538, 551, 551, 648, 648, 658, 705, 705, 733, 744, 767, 767, 784, 784, 812, 832, 832], "ζ = 1/2": [-32, 29, 40, 45, 49, 54, 56, 62, 69, 74, 83, 86, 90, 94, 119, 133, 137, 144, 147, 148, 151, 161, 167, 176, 187, 195, 202, 208, 219, 220, 240, 252, 256, 267, 275, 298, 300, 310, 311, 316, 339, 355, 385, 451, 453, 462, 465, 477, 477, 488, 490, 511, 537, 546, 557, 639, 658, 660, 702, 706, 733, 745, 767, 768, 780, 790, 811, 831, 833]}, "(0, 0, ζ)": {"ζ = 0": [0, 0, 0, 12, 12, 45, 59, 59, 68, 81, 81, 93, 99, 102, 102, 128, 128, 144, 144, 144, 150, 154, 154, 170, 200, 210, 214, 214, 223, 228, 228, 244, 244, 275, 275, 295, 295, 309, 309, 319, 329, 352, 352, 442, 442, 458, 458, 484, 484, 492, 504, 536, 541, 541, 552, 636, 636, 697, 700, 700, 735, 746, 746, 776, 797, 797, 809, 823, 838], "ζ = 1/4": [-25, 17, 33, 43, 46, 54, 64, 68, 73, 81, 84, 86, 95, 108, 111, 118, 126, 142, 146, 150, 153, 155, 171, 178, 187, 188, 203, 211, 212, 228, 231, 241, 243, 250, 278, 286, 308, 312, 318, 325, 342, 347, 348, 441, 445, 458, 469, 475, 490, 492, 503, 526, 527, 533, 559, 636, 642, 688, 689, 705, 744, 746, 747, 777, 794, 798, 808, 823, 835], "ζ = 3/8*": [-28, -6, 34, 56, 57, 59, 65, 65, 80, 81, 83, 84, 97, 100, 114, 131, 132, 137, 150, 151, 154, 160, 174, 177, 183, 194, 199, 208, 211, 217, 228, 228, 233, 260, 264, 281, 314, 315, 326, 331, 337, 343, 351, 443, 447, 460, 470, 478, 488, 494, 501, 517, 522, 524, 561, 638, 644, 685, 688, 700, 744, 746, 752, 778, 795, 797, 807, 824, 833], "ζ = 1/2": [-23, -23, 38, 59, 59, 59, 65, 65, 80, 80, 82, 84, 100, 100, 121, 121, 141, 142, 142, 151, 162, 168, 168, 172, 190, 190, 209, 213, 213, 214, 217, 217, 228, 254, 274, 274, 316, 316, 330, 330, 339, 339, 353, 446, 446, 465, 465, 487, 488, 488, 501, 517, 517, 520, 562, 642, 642, 684, 693, 693, 745, 745, 754, 779, 795, 795, 806, 825, 832]}}, "density_of_states": {"bin_width_cm-1": 50, "percent_of_modes": [4, 13, 9, 11, 9, 5, 8, 2, 2, 9, 5, 1, 2, 3, 4, 6, 4], "percent_imaginary": 1.7}, "mean_frequency_cm-1": null, "zero_point_energy_meV_per_atom": null, "vibrational_entropy_J_per_K_mol_atoms": null, "isochoric_heat_capacity_J_per_K_mol_atoms": null}, "structure": {"cell": {"a": 8.465, "c": 5.126}, "sites": [["Pb", "3e", 0.4207, 0, 0], ["Ga", "3f", 0.7523, 0, 0.5], ["Ge", "2d", "1/3", "2/3", 0.4758], ["Sb", "1a", 0, 0, 0], ["O", "2d", "1/3", "2/3", 0.8114], ["O", "6g", 0.0903, 0.2164, 0.7692], ["O", "6g", 0.1655, 0.7041, 0.3308]], "relaxed_in": "r²SCAN", "starting_structure": "a calculated one from the Materials Cloud three-dimensional crystals database, as copied in the data set Massive Atomic Diversity"}, "ground_state": {"method": "r²SCAN", "program": "our DFT code", "energy_above_hull_meV_per_atom": 0, "magnetic_order": "none"}, "notes_on_the_results": {"notes": ["There are imaginary modes at 5 of the 6 wavevectors that were calculated. The lowest calculated mode is 32i cm⁻¹ at M. It has 68% of its kinetic energy on Pb and 23% on O, and moves the atoms mostly perpendicular to c. O moves furthest. So the crystal would distort at 0 K, unless zero-point motion prevents it. Heat can make such a structure stable, which harmonic phonons can't show.", "The optical frequencies at Γ are without the shift of the longitudinal modes, which takes none above the highest.", "The sums over the modes don't count as values, since they need every mode to be real. With every imaginary mode, which is 1.7% of all, taken as a real one of the same size, the sums over the zone give a mean frequency of 344 cm⁻¹, a zero-point energy of 64.1 meV per atom, and at 298 K an entropy of 24.6 and a heat capacity of 19.1 J/(K·mol of atoms). The lowest gap in the spectrum runs from 388 to 441 cm⁻¹."]}, "run_times": {"this_property": ["Our DFT code, r²SCAN single point (23 atoms, 96 k-points): 79 s on 4 vCPUs (Intel Xeon).", "Our DFT code, r²SCAN single point, 156 runs: from 15 s (23 atoms, 96 k-points) to 3.6 min (92 atoms, 24 k-points) on 16 vCPUs, summing to 2.9 h.", "Our DFT code, r²SCAN DFPT permittivity and Born charges with their ground state (23 atoms, 36 k-points, further k-points of its own for the field's response): 18 s on 16 vCPUs (AMD EPYC).", "phonopy, phonon spectrum and thermal properties from given force constants (23 atoms): 7 s on 4 vCPUs (AMD EPYC).", "phonopy, phonon density of states from given force constants (23 atoms): 3 s on 4 vCPUs (AMD EPYC).", "phonopy, phonon dispersion from given force constants (23 atoms): 2 s on 4 vCPUs (AMD EPYC).", "Together these used 47 vCPU-hours."]}}